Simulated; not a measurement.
{"formula": "C13H17BrO5S", "space_group": "P2_1", "property": "spin–orbit splittings at the band edges", "method": {"name": "r²SCAN with spin–orbit coupling", "program": "dft", "known_error": "In our tests on 11 semiconductors with no atom heavier than tellurium, r²SCAN's split-off energies were typically 5% under the measured ones (in Carrier and Wei, arXiv:cond-mat/0403409), while its gaps are usually too narrow, and its spin splittings have had only one test against measurement (Sakano et al., arXiv:1205.3005)."}, "notes": ["The bands, and so the gap, were made self-consistent with spin–orbit coupling, with no atom moved.", "Coordinates of k are in the reciprocal axes of the conventional cell.", "The remaining notes are on the crystal's structure and ground state.", "In a crystal of molecules, the gap in r²SCAN+rVV10 was typically 35 to 45% narrower than by G₀W₀ in our tests."], "values": {"r²SCAN_gap_without_the_coupling_eV": 4.33, "r²SCAN_gap_with_the_coupling_eV": 4.33, "valence_top_at": "zone-boundary point k = (0.5, 0, 0)", "conduction_bottom_at": "zone-boundary point k = (0.5, 0, 0)", "valence_spin_splitting_meV": 0, "valence_spin_splitting_coefficient_α_eV_Å": "under 0.05", "conduction_spin_splitting_meV": 0, "conduction_spin_splitting_coefficient_α_eV_Å": "under 0.05"}, "structure": {"cell": {"a": 10.219, "b": 6.939, "c": 10.483, "beta": 103.7}, "sites": [["C", "2a", 0.0463, 0, 0.0738], ["C", "2a", 0.0926, 0.9884, 0.209], ["C", "2a", 0.1263, 0.2799, 0.5345], ["C", "2a", 0.1279, 0.93, 0.9952], ["C", "2a", 0.2174, 0.9064, 0.2636], ["C", "2a", 0.2518, 0.8435, 0.0478], ["C", "2a", 0.2593, 0.3766, 0.596], ["C", "2a", 0.2693, 0.5736, 0.5369], ["C", "2a", 0.2958, 0.8321, 0.1834], ["C", "2a", 0.2801, 0.2053, 0.8194], ["C", "2a", 0.2944, 0.3899, 0.7454], ["C", "2a", 0.3704, 0.3416, 0.1717], ["C", "2a", 0.3623, 0.223, 0.9607], ["H", "2a", 0.0304, 0.0434, 0.2712], ["H", "2a", 0.0514, 0.5605, 0.971], ["H", "2a", 0.0453, 0.357, 0.565], ["H", "2a", 0.1076, 0.2874, 0.428], ["H", "2a", 0.1235, 0.13, 0.5647], ["H", "2a", 0.1901, 0.6651, 0.5588], ["H", "2a", 0.2542, 0.9004, 0.3693], ["H", "2a", 0.2286, 0.499, 0.7731], ["H", "2a", 0.2541, 0.5639, 0.4307], ["H", "2a", 0.2984, 0.4048, 0.2207], ["H", "2a", 0.3131, 0.7873, -0.015], ["H", "2a", 0.3179, 0.0807, 0.7755], ["H", "2a", 0.366, 0.6422, 0.5789], ["H", "2a", 0.3919, 0.7656, 0.2266], ["H", "2a", 0.4046, 0.202, 0.2141], ["H", "2a", 0.3972, 0.4443, 0.7796], ["H", "2a", 0.4558, 0.4368, 0.1748], ["O", "2a", 0.0632, 0.4944, 0.2155], ["O", "2a", 0.1376, 0.1808, 0.8111], ["O", "2a", 0.1472, 0.8349, 0.7595], ["O", "2a", 0.2972, 0.3167, 0.0366], ["O", "2a", 0.4765, 0.1626, -0.0055], ["S", "2a", 0.0795, 0.9698, 0.826], ["Br", "2a", 0.4035, 0.2103, 0.5462]], "relaxed_in": "r²SCAN+rVV10", "starting_structure": "a measured one from the Crystallography Open Database"}, "ground_state": {"method": "r²SCAN+rVV10", "program": "dft", "energy_above_hull_meV_per_atom": 203, "magnetic_order": "none"}, "notes_on_the_results": {"notes": ["Without the coupling, neither edge is a threefold level that lies clear of the other bands, so no split-off energy is given.", "Spins at the valence edge: the band's two branches lie within 1 meV of each other. Near the zone-boundary point k = (0.5, 0, 0) they have no splitting that is linear in k, or one with a coefficient under 0.05 eV Å. The fit gives about 0.012, which is too small to be resolved here.", "Spins at the conduction edge: the band's two branches lie within 1 meV of each other. Near the zone-boundary point k = (0.5, 0, 0) they have no splitting that is linear in k, or one with a coefficient under 0.05 eV Å."]}, "run_times": {"this_property": ["r²SCAN single point, 2 runs (74 atoms): 11 s (18 k-points) and 38 s (54 k-points) on 16 vCPUs.", "r²SCAN single point with band energies, 2 runs (74 atoms, 18 k-points): 37 s (bands at 18 k-points) and 55 s (bands at 52 k-points) on 16 vCPUs (Intel Xeon).", "r²SCAN+SOC single point with band energies (74 atoms, 18 k-points, with a search for the band edges over many further k-points): 5.9 min on 16 vCPUs (Intel Xeon).", "Together these used 2.2 vCPU-hours."]}}